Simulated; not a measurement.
{"formula": "Ag5BiF8", "space_group": "I-4", "property": "electronic permittivity and Born charges", "method": {"name": "HSE06 perturbation theory, with the ions held, on the structure from r²SCAN", "program": "dft", "known_error": "In our tests of HSE06 on 19 crystals without moments, the electronic permittivity was typically 2% from the measured one, and at worst 35% too low."}, "notes": ["The indices and the reflectance, at normal incidence, hold well below the gap and above the vibrations, and the polarisability is by Clausius and Mossotti's relation. A single permittivity is a mean over directions, and the single index and the reflectance follow from the mean electronic permittivity. The principal indices are listed lowest first, and the birefringence is their spread.", "Tensors have x along a and y in the plane of a and b, and a Born tensor is that of the atom at its site's listed position, with a row for each direction of the field. An element's sites are numbered in the structure's order.", "The structure's stability wasn't tested in HSE06.", "The values leave out spin–orbit coupling.", "The remaining notes are on the crystal's structure and ground state.", "r²SCAN puts Cu's and Ag's filled d levels too high, so such a compound's gap is typically 1 to 2 eV too narrow, and can close."], "structure": {"cell": {"a": 7.301, "c": 7.365}, "sites": [["Ag", "2a", 0, 0, 0], ["Ag", "8g", 0.0927, 0.2504, 0.6635], ["Bi", "2c", 0, 0.5, 0.25], ["F", "8g", 0.0478, 0.3214, 0.9834], ["F", "8g", 0.0706, 0.2009, 0.3345]], "relaxed_in": "r²SCAN", "starting_structure": "a guess, made by putting other elements into another crystal's structure, and relaxing or resizing it with learned potentials"}, "values": {"electronic_permittivity": 3.41, "refractive_index": 1.85, "principal_refractive_indices": [1.839, 1.839, 1.865], "birefringence": 0.026, "reflectance_below_the_gap": 0.089, "electronic_polarisability_Å3_per_formula_unit": 20.9, "electronic_permittivity_tensor": [[3.38, 0, 0], [0, 3.38, 0], [0, 0, 3.48]], "born_charges_e": [{"site": "Ag1", "mean": 1.41, "tensor": [[1.61, -0.04, 0], [0.04, 1.61, 0], [0, 0, 1.02]]}, {"site": "Ag2", "mean": 1.44, "tensor": [[1.36, 0, 0.03], [0.02, 1.39, -0.03], [0.01, -0.07, 1.57]]}, {"site": "Bi", "mean": 4.7, "tensor": [[4.53, 0.05, 0], [-0.05, 4.53, 0], [0, 0, 5.04]]}, {"site": "F1", "mean": -1.47, "tensor": [[-1.03, 0.04, 0.05], [0.07, -1.48, -0.45], [0.06, -0.43, -1.9]]}, {"site": "F2", "mean": -1.5, "tensor": [[-1.25, 0.28, -0.01], [0.24, -2.06, 0.2], [-0.07, 0.18, -1.18]]}]}, "ground_state": {"method": "r²SCAN", "program": "dft", "energy_above_hull_meV_per_atom": 1, "magnetic_order": "none"}, "run_times": {"this_property": ["HSE06 single point (14 atoms, 3×3×3 k-mesh): 21 s on 16 vCPUs (Intel Xeon).", "HSE06 DFPT permittivity and Born charges with their ground state (14 atoms, 3×3×3 k-mesh, further k-points of its own for the field's response): 49 s on 16 vCPUs (AMD EPYC).", "Together these used 19 vCPU-minutes."]}}